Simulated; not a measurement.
{"formula": "Ba6RhAgAu", "space_group": "P-31c", "property": "Mössbauer parameters", "of": {"nucleus": "197Au"}, "method": {"name": "r²SCAN", "program": "dft", "known_error": "Those of linear gold(I) were 11 to 38% too small, and those of square-planar gold(III) up to 1.9 mm/s off, most of all where the measured one is near zero."}, "notes": ["Spin–orbit coupling is left out, which can move the gradients at and beside Au. In our tests it moved some heavy elements' by next to nothing, and Bi's in Bi₂Se₃ by over half.", "The line was fitted to shifts from −1.47 to +2.45 mm/s, so one outside that range may be further off."], "structure": {"cell": {"a": 8.016, "c": 15.219}, "sites": [["Ba", "12i", 0.0198, 0.3542, 0.1335], ["Rh", "2c", "1/3", "2/3", 0.25], ["Ag", "2b", 0, 0, 0], ["Au", "2d", "2/3", "1/3", 0.25]], "relaxed_in": "r²SCAN", "starting_structure": "a calculated one from the Alexandria database"}, "values": {"sites": {"Au": {"isomer_shift_mm_per_s": null, "quadrupole_splitting_mm_per_s": -0.3, "Vzz_1e21_V_per_m2": -2.8, "asymmetry": 0, "Vzz_axis": "along c"}}}, "ground_state": {"method": "r²SCAN", "program": "dft", "energy_above_hull_meV_per_atom": 17, "magnetic_order": "none", "kind_of_order_is_decided_in_this_method": false}, "notes_on_the_results": {"notes": ["The parameters are for atoms at rest. Velocities are for the γ ray of 77.3 keV. The splitting has the sign of eQVzz, for the ground level's tabulated quadrupole moment Q of +547 mb (Stone, IAEA, INDC(NDS)-0833, 2021).", "At Au the isomer shift comes out as +8.82 mm/s.", "At Au, a coarser mesh of k-points changes the quadrupole splitting by 0.03 mm/s.", "By Löwdin's projections in the DFT code, Au's d orbitals hold 9.70 electrons, and dxy + dx²−y² − (dxz + dyz)/2 − dz² is −0.01, with z along the axis of Vzz. These counts move charge from anions to cations, so they compare only between sites with like neighbours, and to about 0.03 electron. A positive imbalance makes Vzz more positive, but uneven p orbitals, which aren't counted, often outweigh it.", "The isomer shift is against a source in Pt, from the density at the nucleus by a straight line that is fitted to the measured shifts of 12 sites. It misses those by nearly a fifth of their range, so the shift isn't given as a value."]}, "run_times": {"this_property": ["r²SCAN single point with electric field gradients (18 atoms, 320 k-points): 5.8 min on 4 vCPUs (Intel Xeon).", "r²SCAN single point with electric field gradients on a coarser k-mesh as a check (18 atoms, 144 k-points): 98 s on 4 vCPUs (Intel Xeon).", "r²SCAN single point (18 atoms, 144 k-points): 29 s on 16 vCPUs (AMD EPYC).", "Together these used 38 vCPU-minutes."]}}